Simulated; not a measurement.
{"formula": "C6H4Cl3N", "space_group": "P2_1", "property": "orbital make-up of the electronic states", "method": {"name": "r²SCAN+rVV10, with Löwdin's projections of the states", "program": "our DFT code", "known_error": "In our tests on 61 crystals, our DFT code and VASP agreed within 0.05 eV on a centre and 1 point on a share nine times in ten, but another choice of orbitals often changes a share by 10 to 60% of itself, and typically moves a centre by 0.1 eV, or by 0.3 for an early metal's d and 0.7 for a metal's p."}, "notes": ["Our DFT code projects the states on free atoms' orbitals, made orthogonal by Löwdin's method, and our own script averages over energy, so counts and shares are approximate.", "A shell's centre is the mean energy of the middle 80% of its filled states, over all its element's atoms, and its marks are the means around their 10% and 90% points. Its count includes its share of the bonds, so a formally empty shell has one too.", "What a shell has below the lowest energy that is counted, as in the 2s bands of N, O and F, is left out, so its count can be short.", "Energies are from the valence-band top, and states are counted down to −12 eV. A shell may have gaps between its marks, so its centre is a mean and needn't be a level. Weight in a distant band can pull a mark far out, and the centre too.", "The shares of the highest filled and the lowest empty state are means over any states that are degenerate with them. Those within 0.3 eV can differ, since a flatter band nearby can outweigh that state.", "The rest of the states lies in shells that aren't named, such as most elements' outer s, or in no orbital, as between the atoms.", "The remaining notes are on the crystal's structure and ground state.", "In a crystal of molecules, the gap in r²SCAN+rVV10 was typically 35 to 45% narrower than by G₀W₀ in our tests."], "values": {"filled_shells": {"C 2p": {"electrons_per_atom": 2.6, "centre_eV": -5.53, "lower_mark_eV": -9.8, "upper_mark_eV": -1.1}, "H 1s": {"electrons_per_atom": 0.6, "centre_eV": -6.95, "lower_mark_eV": -9.7, "upper_mark_eV": -4.4}, "N 2p": {"electrons_per_atom": 4.1, "centre_eV": -5.82, "lower_mark_eV": -9.4, "upper_mark_eV": -0.8}, "Cl 3p": {"electrons_per_atom": 5.1, "centre_eV": -3.78, "lower_mark_eV": -7.0, "upper_mark_eV": -2.0}}, "shares_within_0.3_eV_of_the_valence_band_top_percent": {"C 2p": 52, "N 2p": 27, "Cl 3p": 18, "the rest": 3}, "shares_within_0.3_eV_of_the_conduction_band_bottom_percent": {"C 2p": 84, "Cl 3p": 5, "H 1s": 1, "the rest": 10}, "shares_of_the_highest_filled_state_percent": {"C 2p": 53, "N 2p": 27, "Cl 3p": 18, "the rest": 2}, "shares_of_the_lowest_empty_state_percent": {"C 2p": 83, "Cl 3p": 5, "H 1s": 1, "the rest": 11}}, "structure": {"cell": {"a": 13.029, "b": 3.741, "c": 15.671, "beta": 111.34}, "sites": [["C", "2a", 0.1096, 0, 0.4194], ["C", "2a", 0.1352, 0.9508, 0.5126], ["C", "2a", 0.1467, 0.7455, 0.0163], ["C", "2a", 0.1782, 0.8035, 0.1098], ["C", "2a", 0.1839, 0.1589, 0.3864], ["C", "2a", 0.2187, 0.8398, 0.9733], ["C", "2a", 0.2367, 0.0675, 0.5726], ["C", "2a", 0.2799, 0.9517, 0.16], ["C", "2a", 0.2848, 0.2693, 0.4484], ["C", "2a", 0.3151, 0.234, 0.5437], ["C", "2a", 0.3221, 0.996, 0.02], ["C", "2a", 0.3495, 0.0442, 0.1145], ["H", "2a", 0.0681, 0.6254, 0.977], ["H", "2a", 0.0785, 0.8214, 0.5387], ["H", "2a", 0.1638, 0.1961, 0.3137], ["H", "2a", 0.3052, 0.9947, 0.2331], ["H", "2a", 0.3568, 0.1205, 0.9083], ["H", "2a", 0.4206, 0.3807, 0.6694], ["H", "2a", 0.452, 0.2662, 0.0073], ["H", "2a", 0.4557, 0.5267, 0.5815], ["N", "2a", 0.3938, 0.0793, 0.9764], ["N", "2a", 0.4159, 0.3395, 0.6044], ["Cl", "2a", 0.0166, 0.3547, 0.6571], ["Cl", "2a", 0.0888, 0.6853, 0.1644], ["Cl", "2a", 0.1802, 0.7574, 0.8572], ["Cl", "2a", 0.2693, 0.0006, 0.6891], ["Cl", "2a", 0.3798, 0.4576, 0.4075], ["Cl", "2a", 0.4778, 0.2242, 0.1772]], "relaxed_in": "r²SCAN+rVV10", "starting_structure": "a measured one from the Crystallography Open Database"}, "ground_state": {"method": "r²SCAN+rVV10", "program": "our DFT code", "energy_above_hull_meV_per_atom": 221, "magnetic_order": "none"}, "run_times": {"this_property": ["Our DFT code, r²SCAN+rVV10 single point with density of states (56 atoms, 63 k-points, 300-point k-mesh for the density of states): 2.5 min on 16 vCPUs (AMD EPYC)."]}}